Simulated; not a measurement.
{"formula": "Mo2NiPt", "space_group": "Pmmn", "property": "plasma frequency and Fermi velocity", "method": {"name": "r²SCAN", "program": "The DFT code and BoltzTraP2 26.3.1", "known_error": "In our tests on 28 metals, its plasma frequencies missed the measured ones by 13% in the median and were mostly too high, most of all in the magnets Fe and FeSn, at 1.7 and 2.6 times the measured."}, "notes": ["BoltzTraP2 interpolated the bands from 15048 irreducible k-points. The sums over the Fermi surface are at 300 K, without spin–orbit coupling. The plasma frequency is Drude's, unscreened. All electrons are taken to have one mean free path λ, which isn't calculated. Correlations that make electrons heavier are left out."], "values": {"plasma_frequency_eV": 4.83, "rms_fermi_velocity_1e5_m_per_s": 3.97, "resistivity_times_mean_free_path_1e-16_ohm_m2": 9.29, "lowest_plasma_frequency_eV": 3.35, "highest_plasma_frequency_eV": 6.13, "resistivity_times_mean_free_path_along_best_axis_1e-16_ohm_m2": 6.68, "resistivity_times_mean_free_path_along_worst_axis_1e-16_ohm_m2": 16.9}, "structure": {"origin_choice": 2, "cell": {"a": 4.374, "b": 5.317, "c": 4.838}, "sites": [["Mo", "4e", 0.25, -0.0001, 0.1646], ["Ni", "2a", 0.25, 0.25, 0.6646], ["Pt", "2b", 0.25, 0.75, 0.6499]], "relaxed_in": "r²SCAN", "starting_structure": "a calculated one from the Alexandria database"}, "ground_state": {"method": "r²SCAN", "program": "dft", "energy_above_hull_meV_per_atom": 19, "magnetic_order": "none"}, "notes_on_the_results": {"notes": ["The plasma frequency is 6.13 eV along b, 4.61 along a and 3.35 along c, with a root mean square of 4.83. On their own k-mesh, these sums have 0.80 states per eV and atom at the Fermi level.", "The resistivity times λ is 6.68 × 10⁻¹⁶ Ω m² along b, 8.78 along a and 16.9 along c, with a harmonic mean of 9.29."]}, "run_times": {"this_property": ["r²SCAN single point with band energies (8 atoms, 420 k-points, bands at 128 k-points): 14 s on 4 vCPUs (AMD EPYC).", "r²SCAN single point with band energies, 26 runs (8 atoms, 420 k-points): from 7 s (bands at 320 k-points) to 25 s (bands at 1,254 k-points) on 16 vCPUs, summing to 6.8 min.", "BoltzTraP2, band interpolation and Boltzmann transport, 4 runs (8 atoms, 8 bands): from 5 s (128 irreducible k-points) to 32 s (1,980 irreducible k-points) on 4 vCPUs (AMD EPYC), summing to 55 s.", "BoltzTraP2, band interpolation and Boltzmann transport, 2 runs (8 atoms, 8 bands): 1.7 min (5,432 irreducible k-points) and 19 min (15,048 irreducible k-points) on 32 vCPUs (AMD EPYC).", "Together these used 13 vCPU-hours."]}}